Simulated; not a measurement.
{"property": "core-level binding energies and their shifts (XPS)", "surface": "α-cristobalite SiO₂(101) with 4.9 single silanols per nm²", "species": "O (oxygen atom), adsorbed whole. It is bonded to 1 O and 1 Si of the surface. Within the slab 1 Si–O bond opened.", "structure_from": "r²SCAN+rVV10 in our DFT code relaxed it, after a search with a learned potential. It's the lowest structure found in which the adsorbate stays whole, but the search also met a lower product of a reaction. In that functional it lies at -1.16 eV from the clean slab and the free adsorbate.", "series": ["Core levels after adsorption of single atoms on α-cristobalite SiO₂(101) with 4.9 single silanols per nm², changing the element", "Core levels after adsorption of OHx on α-cristobalite SiO₂(101) with 4.9 single silanols per nm², changing the number of H", "Core levels after adsorption of O on hydroxylated crystalline oxides, changing the oxide", "Core levels after adsorption of O on hydroxylated SiO₂, changing its form and face", "Core levels after adsorption of O on the metals, nitrides and oxides that meet in selective deposition, changing the surface", "Core levels after adsorption of O on α-cristobalite SiO₂(101), changing how the surface is ended"], "slab": "The slab was cut from the bulk crystal, with two sheets of tetrahedra. Its lowest layers are held at the bulk's places, and their cut bonds are capped with H. Its top was annealed with the learned potential PET-MAD-S 1.6, and r²SCAN+rVV10 then chose among several forms. Here its cell has 65 O, 32 Si and 16 H in all, on 1.63 nm², which makes 0.61 of the added species per nm².", "definition": "A binding energy is the energy that takes one electron out of that atom's core shell, with the other electrons relaxed and the nuclei held, as in the main line of an X-ray photoelectron spectrum (XPS). It counts from the clean face's vacuum level, with the substrate's own lines held where they are on the clean face, as spectra are aligned in practice. A measured spectrum counts from the sample's Fermi level, and so lies several eV lower, so it's the distances between the lines here, the substrate's included, that compare with one. A shift is this line less the other, so that a positive one is a higher binding energy. Its initial-state part is the change in the depth of the shell's Kohn–Sham level without a hole, and its final-state part is the rest, which is negative where the hole is better screened. Satellites, multiplets and vibrations are left out.", "method": "Plane-wave PAW DFT in VASP 6.6.1, in r²SCAN, HSE06 and PBEsol, all on that one structure, with a cutoff of 450 eV, real-space projectors, Gaussian smearing of 0.05 eV, the Γ point, and the Coulomb kernel cut off across the vacuum. The PAW files are O, Si_GW and H. Each energy is the difference of two self-consistent total energies, with and without the hole (ΔSCF). The hole is spherical and has no spin, and the rest of the core is frozen. The runs have no spin. The electron leaves the slab. Our own classical correction turns the thin slab, with a hole in every cell, into a thick solid with one hole. It treats the hole as a charge in a layered dielectric (after Komsa and Pasquarello, Phys. Rev. Lett. 110, 095505, 2013), whose permittivity is the slab's own answer to a field in r²SCAN. With a hole the bands' fillings are held, with few or no empty bands, so VASP's warnings of too few bands and of their order are expected. The energy is minimised until a step gains under 3 meV, or for at most 16 steps (twice, if those still gain over 30), in PBEsol from the ground state's orbitals, and then in each other functional from the last one's. That aims at the state which grows out of the ground state, though where the hole pulls an empty level down, electrons can drift into it. Charges are Bader's, from critic2, and count the hole's own. They're only a rough guide to a shift, since a hole makes its atom's basin swell, and the border between two atoms of one element moves easily. So a species' gain of Bader electrons overstates what the hole draws from the slab, most of all where its atom is bonded to the surface. A bond here is a distance within about 0.4 Å of the sum of two covalent radii.", "scale": "The calculation gives only differences, so each functional is made to match one measured line of each element, which no shift depends on: O 1s at 539.9 eV in H2O gas (as given by Ozaki et al., 2016); Si 2p3/2 at 107.1 eV in SiH4 gas (our estimate from the 107.3 eV that Ozaki et al., 2016 give for Si 2p, which we take for the doublet's centre).", "known_errors": "Our lab check was on OH, water and small molecules on oxides, half of them on TiO₂. r²SCAN missed 14 measured shifts between two lines of one element in one sample by 0.30 eV on average, or 11% of their mean size (HSE06 by 0.31 eV and PBEsol by 0.29 eV), and by 1.1 at most, and had the right sign in 14 of the 14 of 0.2 eV or more. It missed 4 distances between lines of unlike elements by 0.34 eV on average, or 0.16% (HSE06 by 0.26 eV and PBEsol by 0.53 eV), and by 0.5 at most. That met our own marks. It had no case like this one, with such a species on this sort of substrate, so these values' errors may be larger. On the molecules by which we chose the PAW files, r²SCAN's shifts differed on average from those of all-electron PySCF, whose whole core relaxes, by 0.03 eV for O (2%; 8 molecules; 0.05 eV in the final-state part alone) and 0.18 eV for Si (7%; 6 molecules; 0.11 eV in the final-state part alone). In tests on a few insulators and semiconductors, a line moved by 0.03 eV on average and 0.16 at most with the holes twice as far apart, at the same coverage (21 holes, in PBEsol); by 0.03 eV on average and 0.10 at most with a thicker slab (9 holes, in PBEsol); by 0.01 eV on average and 0.08 at most with a finer k-mesh (15 holes, in PBEsol); by 0.03 eV on average and 0.13 at most with a cutoff of 600 eV and exact projectors (9 holes, in r²SCAN). Between our thin slabs of one compound, the distance of the substrate's own lines from each other varies by up to about 0.4 eV (0.7 in SrTiO₃). No shift of a surface species from a free molecule was checked against measurements, and such a one also has the error of the face's vacuum level. The lines are for this coverage, and include the field of the species in the other cells. In three PBEsol tests outside metals, a quarter of the coverage moved a line by 0.14 to 0.37 eV, or 14 to 27% of the species' change to the vacuum level. A line also depends on its structure: bonds 0.02 Å shorter moved one molecule's Hf 4f by 0.22 eV.", "substrate": {"about": "Its own lines are of a hole on one atom near the clean slab's middle, which is only 4 Å under its outermost atoms, moved by their initial-state shifts to the mean of that element's atoms there.", "binding_energy_eV": {"Si 2p3/2": {"r²SCAN": 108.64, "HSE06": 108.69, "PBEsol": 108.4}, "O 1s": {"r²SCAN": 537.97, "HSE06": 537.95, "PBEsol": 537.94}}, "electronic_permittivity_in_the_slab's_middle_in_r²SCAN": 2.2, "change_of_the_vacuum_level_from_the_clean_face's_in_r²SCAN_eV": -0.06}, "lines": [{"line": "O 1s", "atom": "O1", "which_is": "O, bonded to O and Si of the surface", "atoms_like_it_with_itself": 1, "bond_lengths_ang": {"surface O": [1.49], "surface Si": [1.66]}, "height_over_the_clean_face's_outermost_heavy_atom_ang": -1.0, "doubt": "Its energy was slow to settle, probably as electrons drifted into a level that the hole pulls down. So every functional's value may include some or all of that transfer, and a measured line may be split, or lie higher. ", "binding_energy_eV": {"r²SCAN": 538.86, "HSE06": 539.0, "PBEsol": 538.86}, "shifts": [{"from": "the substrate's own line", "eV": {"r²SCAN": 0.89, "HSE06": 1.05, "PBEsol": 0.92}, "initial-state_part_in_r²SCAN_eV": 1.24, "final-state_part_in_r²SCAN_eV": -0.35}, {"from": "free H2O's O bonded to 2 H", "eV": {"r²SCAN": -1.04, "HSE06": -0.9, "PBEsol": -1.04}, "initial-state_part_in_r²SCAN_eV": 1.82, "final-state_part_in_r²SCAN_eV": -2.86}], "in_r²SCAN": {"bader_charge_without_and_with_the_hole_e": [-0.81, -0.44], "species'_gain_of_bader_electrons_with_the_hole": 0.64, "correction_for_the_hole's_images_already_included_eV": 1.9}}, {"line": "O 1s", "atom": "O2", "which_is": "surface O bonded to Si, and to O of the species", "atoms_like_it_with_itself": 1, "bond_lengths_ang": {"Si": [1.65], "species O": [1.49]}, "height_over_the_clean_face's_outermost_heavy_atom_ang": -2.3, "doubt": "Its energy was slow to settle, probably as electrons drifted into a level that the hole pulls down. So every functional's value may include some or all of that transfer, and a measured line may be split, or lie higher. ", "binding_energy_eV": {"r²SCAN": 539.01, "HSE06": 539.11, "PBEsol": 539.01}, "shifts": [{"from": "the substrate's own line", "eV": {"r²SCAN": 1.04, "HSE06": 1.16, "PBEsol": 1.07}, "initial-state_part_in_r²SCAN_eV": 1.34, "final-state_part_in_r²SCAN_eV": -0.3}], "in_r²SCAN": {"bader_charge_without_and_with_the_hole_e": [-0.83, -0.46], "correction_for_the_hole's_images_already_included_eV": 1.9}}, {"line": "Si 2p3/2", "atom": "Si3", "which_is": "surface Si bonded to 3 O, and to O of the species", "atoms_like_it_with_itself": 1, "bond_lengths_ang": {"O": [1.61, 1.61, 1.63], "species O": [1.66]}, "height_over_the_clean_face's_outermost_heavy_atom_ang": -1.4, "binding_energy_eV": {"r²SCAN": 108.39, "HSE06": 108.46, "PBEsol": 108.14}, "shifts": [{"from": "the substrate's own line", "eV": {"r²SCAN": -0.25, "HSE06": -0.23, "PBEsol": -0.26}, "initial-state_part_in_r²SCAN_eV": -0.31, "final-state_part_in_r²SCAN_eV": 0.06}], "in_r²SCAN": {"bader_charge_without_and_with_the_hole_e": [3.21, 3.46], "correction_for_the_hole's_images_already_included_eV": 1.92}}], "agreement_of_the_functionals": {"shifts_whose_sign_they_agree_on": 4, "shifts_whose_sign_they_disagree_on": 0, "their_mean_span": "0.11 eV, or 14% of the shifts' mean size"}, "clean_face's_top_atoms'_binding_energies_in_r²SCAN_eV": ["O bonded to H and Si, 0.3 Å deep: 538.52", "Si bonded to 4 O, 1.4 Å deep: 108.74", "O bonded to 2 Si, 1.3 Å deep: 538.13", "Si bonded to 4 O, 1.8 Å deep: 108.64", "O bonded to 2 Si, 1.9 Å deep: 538.04", "Si bonded to 4 O, 2.3 Å deep: 108.73", "O bonded to 2 Si, 2.9 Å deep: 537.98", "Si bonded to 4 O, 2.9 Å deep: 108.63"], "structure": {"about": "In Å, with z along the outward normal. The atoms with lines are numbered, and the rest of the species and the slab's nearest atoms follow.", "cell_ang": [[12.857, 0.0, 0.0], [-2.052, 12.692, 0.0], [0.0, 0.0, 19.0]], "atoms": ["O1 0.00 0.00 0.00", "O2 -0.51 -0.42 -1.33", "Si3 1.59 0.25 -0.41", "O 2.17 -1.16 -0.94", "O 2.18 0.76 0.99", "O 1.79 1.34 -1.61", "Si -1.92 0.44 -1.37", "H 3.14 0.85 1.13", "O -2.42 0.23 -2.89", "O -2.98 -0.21 -0.34", "O -1.63 1.99 -1.05", "Si 2.56 2.74 -1.83", "Si 1.94 -2.71 -1.32", "O 3.79 2.85 -0.78", "O -1.73 -3.60 -0.81", "O 0.87 -3.45 -0.36", "O 1.42 -2.89 -2.84"]}, "run_times": ["the ground state of a slab in VASP, in PBEsol and then r²SCAN and then HSE06, with its answer to a field (113 atoms): 1,128 s on 16 vCPUs (AMD EPYC).", "a core hole of a slab in VASP, in PBEsol and then r²SCAN and then HSE06, 3 runs (113 atoms): 634 to 1,052 s each on 16 vCPUs (AMD EPYC)."]}